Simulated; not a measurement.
{"formula": "Ti3PO2", "space_group": "P-3m1", "property": "orbital make-up of the electronic states", "method": {"name": "r²SCAN, with Löwdin's projections of the states", "program": "our DFT code", "known_error": "In our tests on 61 crystals, our DFT code and VASP agreed within 0.05 eV on a centre and 1 point on a share nine times in ten, but another choice of orbitals often changes a share by 10 to 60% of itself, and typically moves a centre by 0.1 eV, or by 0.3 for an early metal's d and 0.7 for a metal's p."}, "notes": ["Our DFT code projects the states on free atoms' orbitals, made orthogonal by Löwdin's method, and our own script averages over energy, so counts and shares are approximate.", "A shell's centre is the mean energy of the middle 80% of its filled states, over all its element's atoms, and its marks are the means around their 10% and 90% points. Its count includes its share of the bonds, so a formally empty shell has one too.", "What a shell has below the lowest energy that is counted, as in the 2s bands of N, O and F, is left out, so its count can be short.", "Energies are from the Fermi level, and states are counted down to −12 eV. A shell may have gaps between its marks, so its centre is a mean and needn't be a level. Weight in a distant band can pull a mark far out, and the centre too.", "Densities of states are of both spins, and are converged to about 5%, except beside narrow peaks and in dips. Those at the Fermi level are averaged over about 0.1 eV, so beside a steep edge they take in its tail.", "The rest of the states lies in shells that aren't named, such as most elements' outer s, or in no orbital, as between the atoms. Most metals' empty p shells aren't projected on, so their neighbours' counts and shares take in part of that weight.", "The remaining notes are on the crystal's structure and ground state.", "Without a U, r²SCAN can turn an insulating oxide or halide with moments into a metal.", "r²SCAN can give a metal moments that are too large, or that the real one lacks, and can choose the wrong order."], "caution": "The crystal's structure or ground state is in some doubt; see the notes after the results.", "values": {"filled_shells": {"Ti 3d": {"electrons_per_atom": 2.8, "centre_eV": -2.91, "lower_mark_eV": -7.8, "upper_mark_eV": -0.3}, "P 3p": {"electrons_per_atom": 3.8, "centre_eV": -4.25, "lower_mark_eV": -6.3, "upper_mark_eV": -1.8}, "O 2p": {"electrons_per_atom": 5.0, "centre_eV": -7.38, "lower_mark_eV": -8.5, "upper_mark_eV": -5.9}}, "states_at_the_fermi_level_per_eV_per_atom": 0.49, "mean_states_per_eV_per_atom_in_ranges_from_the_fermi_level": {"−1.5 to 0 eV": 0.46, "−0.3 to 0 eV": 0.54, "0 to 0.3 eV": 0.63, "0 to 1.5 eV": 1.04}, "shares_at_the_fermi_level_percent": {"Ti 3d": 87, "O 2p": 5, "P 3p": 4, "the rest": 4}, "states_at_the_fermi_level_per_eV_per_atom_of_its_element": {"Ti 3d": 0.86, "P 3p": 0.11, "O 2p": 0.079}}, "structure": {"cell": {"a": 3.187, "c": 7.95}, "sites": [["Ti", "1a", 0, 0, 0], ["Ti", "2d", "1/3", "2/3", 0.2952], ["P", "1b", 0, 0, 0.5], ["O", "2d", "1/3", "2/3", 0.8588]], "relaxed_in": "r²SCAN", "starting_structure": "a calculated one from the Materials Project"}, "ground_state": {"method": "r²SCAN", "program": "our DFT code", "energy_above_hull_meV_per_atom": 360, "magnetic_order": "antiferromagnetic"}, "notes_on_the_results": {"notes": ["Within 1.5 eV of the Fermi level the density of states, per eV and atom and averaged over about 0.1 eV, is highest (1.48) at +1.00 eV. Within 1.5 eV of the Fermi level it is lowest (0.33) at −0.95 eV.", "The remaining notes are on the crystal's structure and ground state.", "In its magnetic order, a distortion strains the crystal by up to 0.6% and shifts atoms by up to 0.01 Å, which is averaged out in the structure that is given."]}, "run_times": {"this_property": ["Our DFT code, r²SCAN single point with density of states (12 atoms, 847 k-points, 5,733-point k-mesh for the density of states, spin-polarised): 2.7 min on 16 vCPUs (AMD EPYC)."]}}